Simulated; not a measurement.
{"formula": "Na2SiO2(OH)2·4H2O", "space_group": "P-1", "property": "point defect", "of": {"defect": "Si vacancy"}, "method": {"name": "r²SCAN+rVV10 supercell at one k-point, searched from several starting structures in PBEsol, corrected for its size, and set against HSE06's band edges", "program": "VASP 6.6.1, with our DFT code for the band edges and the permittivity, and pydefect 0.10.1 for the correction"}, "notes": ["Charges from +2 to −4 were calculated, in a supercell of 126 atoms whose images lie 9.5 Å apart. There, at one mean-value k-point, away from Γ, VASP relaxed 60 defect structures with PBEsol, and then, with r²SCAN+rVV10, the best at each charge that the defect held. A relaxation stops, often at its first step in the second functional, once it is predicted to gain under 4 meV more in the first or 8 meV in the second, and that gain is counted. One that runs out of steps may have up to 50 meV left. The size correction (after Kumagai and Oba) uses a static permittivity of 4.3 to 5.3 by axis.", "The remaining notes are on the crystal's structure and ground state.", "The gap in r²SCAN+rVV10 is typically 20 to 30% too narrow, by our tests."], "caution": "Some of these results are doubtful; see the notes after them.", "structure": {"cell": {"a": 6.593, "b": 7.843, "c": 8.425, "alpha": 108.71, "beta": 98.05, "gamma": 105.1}, "sites": [["Na", "2i", 0.129, 0.3133, 0.1612], ["Na", "2i", 0.3168, 0.5429, 0.6502], ["H", "2i", 0.0062, 0.8437, 0.2143], ["H", "2i", 0.0703, 0.7697, 0.5797], ["H", "2i", 0.1395, 0.1671, 0.4131], ["H", "2i", 0.1533, 0.469, 0.8915], ["H", "2i", 0.2488, 0.1908, 0.8454], ["H", "2i", 0.2821, 0.9181, 0.4399], ["H", "2i", 0.2912, 0.6869, 0.9879], ["H", "2i", 0.3846, 0.6795, 0.4051], ["H", "2i", 0.422, 0.139, 0.0422], ["H", "2i", 0.4586, 0.68, 0.2385], ["Si", "2i", 0.4699, 0.0359, 0.2667], ["O", "2i", 0.0868, 0.2745, 0.4215], ["O", "2i", 0.1286, 0.2398, 0.8729], ["O", "2i", 0.1722, 0.5959, 0.8868], ["O", "2i", 0.2598, 0.9761, 0.3511], ["O", "2i", 0.3254, 0.8167, 0.5766], ["O", "2i", 0.3847, 0.1541, 0.1551], ["O", "2i", 0.4198, 0.5964, 0.3032], ["O", "2i", 0.4876, 0.1483, 0.857]], "relaxed_in": "r²SCAN+rVV10", "starting_structure": "a calculated one from the Materials Project"}, "values": {"stable_charges": null, "transition_levels": null, "formation_energy_with_fermi_level_at_valence_band_top_eV": null, "formation_energy_with_fermi_level_in_mid_gap_eV": null}, "ground_state": {"method": "r²SCAN+rVV10", "program": "our DFT code", "energy_above_hull_meV_per_atom": 3, "magnetic_order": "none"}, "notes_on_the_results": {"notes": ["The band edges are HSE06's, by our DFT code, 6.4 eV apart. Aligned by the mean electrostatic potential, HSE06's valence-band top lies 0.78 eV below r²SCAN+rVV10's, and its conduction-band bottom 0.47 eV above r²SCAN+rVV10's, whose gap is 5.16 eV with the supercell's settings. Unless it is said below, a deep level stays put while those edges move, so its depth changes by that edge's shift.", "The defect's levels aren't settled, since at a charge of +2, +1, 0, −2 and −3 a run didn't finish or didn't settle.", "The study goes on without counting those runs of the defect, so none of the numbers below is settled. As the Fermi level rises through the gap, the defect's charge goes from +2 to +1, then 0, then −1, then −2, then −4. (+2/+1) lies 0.07 eV above the valence-band top and 6.34 eV below the conduction-band bottom. (+1/0) lies 1.69 eV above the valence-band top and 4.71 eV below the conduction-band bottom. (0/−1) lies 2.86 eV above the valence-band top and 3.55 eV below the conduction-band bottom. (−1/−2) lies 4.00 eV above the valence-band top and 2.41 eV below the conduction-band bottom. (−2/−4) lies 4.53 eV above the valence-band top and 1.88 eV below the conduction-band bottom. It takes more than one electron at once (negative U), and there the charge −3 lies 0.27 eV higher.", "At a charge of −4, one Na atom nearby moves 2.7 Å, into the empty site, and then has 4 O at 2.22 to 2.33 Å and 3 H at 2.57 to 2.64 Å. At a charge of −2, one H atom nearby moves 2.3 Å, into the empty site, and then has 1 O at 1.05 Å, and two O have formed a bond of 1.48 Å. At a charge of −1, with one unpaired electron and 94% of the atoms' spin on two O, one H atom nearby moves 2.4 Å, into the empty site, and then has 1 O at 0.98 Å, and two O have formed a bond of 1.35 Å. At a charge of 0, one H atom nearby moves 2.6 Å, into the empty site, and then has 1 O at 0.97 Å, and 3 atoms have between them formed 2 O–O bonds of 1.45 Å. At a charge of +1, with one unpaired electron and 97% of the atoms' spin on three O, one H atom nearby moves 2.4 Å, into the empty site, and then has 1 O at 0.96 Å, and 3 atoms have between them formed 2 O–O bonds of 1.35 to 1.39 Å.", "Formation energy, not settled: 3.85 eV with the Fermi level in mid-gap (2.43 eV at the valence-band top and −5.53 eV at the conduction-band bottom), under the conditions of growth that favour the defect most, with a chemical potential, counted from the element at 0 K, of −7.18 eV for Si, in equilibrium with O₂ gas at 1000 K and 1 bar, solid Na₂SiO₃ from the Materials Project, solid Na₂SiO₂(OH)₂·5H₂O from the Materials Project and solid Na₃SiO₃(OH)·5H₂O from the Materials Project. Under the conditions that favour it least, it costs 1.56 eV more. Where the energy is below zero, the defect would form until it had moved the Fermi level. These energies put the crystal 3 meV per atom above its competing phases of other formulas, which is within the functional's error, so it is taken as level with them, which narrows the chemical potentials' range or fixes them.", "At a charge of 0 the defect can capture an electron from the conduction-band bottom, which frees 3.55 eV. Its luminescence isn't settled, since its levels aren't, so these numbers are only for information. The atoms then move, by 6.2 amu^½ Å in mass-weighted distance, and give 4.05 eV to phonons, which is more than that, so it gives off no light. Of that relaxation, 0.32 eV is the correction for the cell's size, mostly for the ions' polarisation beyond it. The motion and its forces are only those within the cell. By the forces that set off that motion, the phonons' mean energy is 46 meV, and so the Huang–Rhys factor is 88. The two states' parabolas cross 0.02 eV up, which is the classical barrier to capture without light. Any error in HSE06's gap passes into these energies.", "At a charge of +2, +1, 0, −2 and −3 at least one starting structure didn't settle, or rearranged the whole cell, and is left out. At a charge of −2 or above, the vacancy's holes can bond the anions around it in many ways. So further starting structures brought those anions together, or moved one towards the empty site. The most promising new structures, if any, were also relaxed in r²SCAN+rVV10, and count where it finds them clearly lower. A still lower one isn't ruled out. That near the valence-band top, and at so high a charge, (+2/+1) may not lie in the gap at all, given the error of the correction for the cell's size.", "At a charge of −4 it has in effect become Na on Si's site beside a vacancy of Na. No barrier to that change was calculated, so a plain vacancy may persist, with other levels. Only the nearest neighbours are listed, so longer bonds may be left out."], "on_the_method": {"known_error": "This sort of defect wasn't checked systematically, but donors' levels deeper than 0.1 eV were 0.4 eV from measured ones on average, and anion vacancies' 0.6 eV; formation energies were 0.5 eV off for Schottky and Frenkel pairs, nearly all in halides, and a like calculation of neutral oxygen vacancies was 0.8 eV off."}}, "run_times": {"this_property": ["Our DFT code, r²SCAN single point, 2 runs (42 atoms): 7 s (36 k-points) and 17 s (120 k-points) on 16 vCPUs (AMD EPYC).", "Our DFT code, r²SCAN single point with band energies, 2 runs (42 atoms, 36 k-points): 11 s (bands at 30 k-points) and 21 s (bands at 145 k-points) on 16 vCPUs (AMD EPYC).", "Our DFT code, HSE06 single point with band energies (42 atoms, 18 k-points, bands at 1 k-point): 1.7 min on 16 vCPUs (AMD EPYC).", "Our DFT code, r²SCAN single point with band energies (42 atoms, 60 k-points, bands at 4 k-points): 26 s on 16 vCPUs (AMD EPYC).", "Our DFT code, r²SCAN DFPT Γ-point phonons, permittivity and Born charges with their ground state (42 atoms, 36 k-points, further k-points of its own for the field's response): 87 s on 16 vCPUs (AMD EPYC).", "pydefect, finite-size charge corrections, 68 runs: 2 to 4 s each on 4 vCPUs, summing to 3.0 min.", "Its runs, timed or not, include those on the perfect crystal, and any on an element, but not those behind its hull of competing phases."]}}